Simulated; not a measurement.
{"formula": "GaV4Se8", "space_group": "F-43m", "property": "magnetic order and moments", "units": {"net spin moment": "μB per formula unit", "spin moment of V": "μB"}, "notes": ["An atom's calculated moment is the spin within a sphere whose radius is about 0.4 of its shortest bond. That isn't what is measured: in an ionic crystal it leaves out part of the ion's spin, a tenth in one test. So no difference from a measured moment is worked out.", "The measured volume is a single paper's, mostly at room temperature, and other papers' can differ from it by 1 or 2%.", "A ground state's magnetic order is among collinear orders.", "A ground state's net spin moment is of the spins alone.", "A ground state's spin moment of V is of the spin within an atomic sphere.", "A hybrid's magnetic order is among a few collinear orders from r²SCAN's search.", "The starting structure is a measured one from the Crystallography Open Database, with 13 atoms in the primitive cell.", "The ground states with a U are in PBE+U (U = 2.4 eV on V).", "Each ground state has the lowest of a few collinear magnetic orders, which needn't be the real crystal's.", "A method without structure_from relaxed the crystal itself. Its time sums all of its runs on this crystal, with any search of magnetic orders. A method with structure_from starts from that ground state, whose runs its time leaves out, and so does one with relaxed_again_from, which then relaxes the crystal by its own method. Runs on elements and free atoms, which many crystals share, are mostly left out too. Machines differ, so like runs' times can differ severalfold. K-points are counted before symmetry."], "notes_on_several_methods": [{"methods": ["AM05", "BLYP", "PBE", "PBEsol", "revPBE", "RPBE", "BEEF-vdW", "optB86b-vdW", "optB88-vdW", "PBE+D3", "rev-vdW-DF2", "revPBE+D3", "rVV10", "vdW-DF-cx", "vdW-DF2", "vdW-DF3-opt2", "LAK", "MS2", "OFR2", "revTPSS", "r²SCAN", "r²SCAN+D3", "r²SCAN+D4", "r²SCAN+rVV10", "SCAN"], "note": "The ground state's runs didn't search the filling of the open d or f shell, so a state of lower energy, perhaps with a gap, may have been missed."}], "calculated": {"the local density approximation": [{"method": "LDA", "program": "our DFT code", "values": {"magnetic order": "none", "net spin moment": 0.0, "spin moment of V": 0.0}, "volume_above_measured_percent": -7.0, "vCPU_hours": 0.54, "longest_run": "Our DFT code, LDA single point (13 atoms, 7×7×7 k-mesh, spin-polarised): 48 s on 4 vCPUs (AMD EPYC)"}], "GGAs": [{"method": "AM05", "program": "VASP 6.6.1", "qualified_as": {"magnetic order": "undecided"}, "values": {"magnetic order": "ferromagnetic", "net spin moment": 0.91, "spin moment of V": 0.21}, "volume_above_measured_percent": -3.8}, {"method": "BLYP", "program": "our DFT code", "values": {"magnetic order": "ferromagnetic", "net spin moment": 5.0, "spin moment of V": 1.2}, "volume_above_measured_percent": 11.1, "vCPU_hours": 1.5, "longest_run": "Our DFT code, BLYP relaxation (26 atoms, 216 k-points, spin-polarised, 5 steps): 2.1 min on 16 vCPUs (Intel Xeon)"}, {"method": "PBE", "program": "VASP 6.6.1", "values": {"magnetic order": "ferromagnetic", "net spin moment": 5.0, "spin moment of V": 1.17}, "volume_above_measured_percent": 3.1}, {"method": "PBE", "program": "our DFT code", "values": {"magnetic order": "ferromagnetic", "net spin moment": 5.0, "spin moment of V": 1.17}, "volume_above_measured_percent": 3.0, "vCPU_hours": 1.1, "longest_run": "Our DFT code, PBE single point (26 atoms, 216 k-points, spin-polarised): 65 s on 16 vCPUs (AMD EPYC)"}, {"method": "PBEsol", "program": "our DFT code", "values": {"magnetic order": "ferromagnetic", "net spin moment": 5.0, "spin moment of V": 1.12}, "volume_above_measured_percent": -2.5, "vCPU_hours": 3.8, "longest_run": "Our DFT code, PBEsol relaxation (26 atoms, 72 k-points, spin-polarised, 6 steps): 7.1 min on 16 vCPUs (AMD EPYC)"}, {"method": "PBEsol", "program": "VASP 6.6.1", "values": {"magnetic order": "ferromagnetic", "net spin moment": 5.0, "spin moment of V": 1.12}, "volume_above_measured_percent": -2.4}, {"method": "revPBE", "program": "our DFT code", "values": {"magnetic order": "ferromagnetic", "net spin moment": 5.0, "spin moment of V": 1.2}, "volume_above_measured_percent": 5.9, "vCPU_hours": 1.5, "longest_run": "Our DFT code, revPBE single point (13 atoms, 5×5×5 k-mesh, spin-polarised, light settings): 99 s on 16 vCPUs (AMD EPYC)"}, {"method": "RPBE", "program": "our DFT code", "values": {"magnetic order": "ferromagnetic", "net spin moment": 5.0, "spin moment of V": 1.21}, "volume_above_measured_percent": 7.0, "vCPU_hours": 0.98, "longest_run": "Our DFT code, RPBE single point (13 atoms, 5×5×5 k-mesh, spin-polarised, light settings): 52 s on 4 vCPUs (AMD EPYC)"}], "GGAs with dispersion forces": [{"method": "BEEF-vdW", "program": "VASP 6.6.1", "values": {"magnetic order": "ferromagnetic", "net spin moment": 5.0, "spin moment of V": 1.23}, "volume_above_measured_percent": 5.3}, {"method": "optB86b-vdW", "program": "VASP 6.6.1", "values": {"magnetic order": "ferromagnetic", "net spin moment": 5.0, "spin moment of V": 1.16}, "volume_above_measured_percent": 0.5}, {"method": "optB88-vdW", "program": "VASP 6.6.1", "values": {"magnetic order": "ferromagnetic", "net spin moment": 5.0, "spin moment of V": 1.18}, "volume_above_measured_percent": 2.9}, {"method": "PBE+D3", "program": "our DFT code", "values": {"magnetic order": "ferromagnetic", "net spin moment": 5.0, "spin moment of V": 1.14}, "volume_above_measured_percent": -2.1, "vCPU_hours": 1.6, "longest_run": "Our DFT code, PBE+D3 single point (13 atoms, 5×5×5 k-mesh, spin-polarised, light settings): 76 s on 4 vCPUs (Intel Xeon)"}, {"method": "rev-vdW-DF2", "program": "VASP 6.6.1", "values": {"magnetic order": "ferromagnetic", "net spin moment": 5.0, "spin moment of V": 1.16}, "volume_above_measured_percent": 0.7}, {"method": "revPBE+D3", "program": "our DFT code", "values": {"magnetic order": "ferromagnetic", "net spin moment": 5.0, "spin moment of V": 1.15}, "volume_above_measured_percent": -4.3, "vCPU_hours": 1.7, "longest_run": "Our DFT code, revPBE+D3 relaxation (13 atoms, 6×6×6 k-mesh, spin-polarised, 7 steps): 2.2 min on 16 vCPUs (Intel Xeon)"}, {"method": "rVV10", "program": "VASP 6.6.1", "values": {"magnetic order": "ferromagnetic", "net spin moment": 5.0, "spin moment of V": 1.17}, "volume_above_measured_percent": 5.3}, {"method": "vdW-DF-cx", "program": "VASP 6.6.1", "values": {"magnetic order": "ferromagnetic", "net spin moment": 5.0, "spin moment of V": 1.15}, "volume_above_measured_percent": -1.2}, {"method": "vdW-DF2", "program": "VASP 6.6.1", "values": {"magnetic order": "ferromagnetic", "net spin moment": 5.0, "spin moment of V": 1.23}, "volume_above_measured_percent": 13.7}, {"method": "vdW-DF3-opt2", "program": "VASP 6.6.1", "values": {"magnetic order": "ferromagnetic", "net spin moment": 5.0, "spin moment of V": 1.15}, "volume_above_measured_percent": 0.1}], "meta-GGAs": [{"method": "LAK", "program": "VASP 6.6.1", "values": {"magnetic order": "ferromagnetic", "net spin moment": 5.01, "spin moment of V": 1.34}, "volume_above_measured_percent": 7.1}, {"method": "MS2", "program": "VASP 6.6.1", "notes": ["In our tests on magnetic metals, MS2's runs in VASP on one structure settled in states up to 0.17 eV per atom apart."], "values": {"magnetic order": "ferromagnetic", "net spin moment": 5.0, "spin moment of V": 1.23}, "volume_above_measured_percent": 0.6}, {"method": "OFR2", "program": "VASP 6.6.1", "values": {"magnetic order": "ferromagnetic", "net spin moment": 5.0, "spin moment of V": 1.18}, "volume_above_measured_percent": -1.0}, {"method": "revTPSS", "program": "VASP 6.6.1", "values": {"magnetic order": "ferromagnetic", "net spin moment": 5.0, "spin moment of V": 1.17}, "volume_above_measured_percent": -0.1}, {"method": "r²SCAN", "program": "our DFT code", "notes": ["In our tests r²SCAN made most magnetic metals' net moments too large, a few by over half. A weak moment can be several times too large, and even a large one may not be real."], "values": {"magnetic order": "ferromagnetic", "net spin moment": 5.0, "spin moment of V": 1.28}, "volume_above_measured_percent": 2.0, "vCPU_hours": 2.4, "longest_run": "Our DFT code, r²SCAN relaxation (26 atoms, 72 k-points, spin-polarised, 10 steps): 95 s on 16 vCPUs (AMD EPYC)"}, {"method": "r²SCAN", "program": "VASP 6.6.1", "notes": ["In our tests r²SCAN made most magnetic metals' net moments too large, a few by over half. A weak moment can be several times too large, and even a large one may not be real."], "values": {"magnetic order": "ferromagnetic", "net spin moment": 5.0, "spin moment of V": 1.28}, "volume_above_measured_percent": 2.0}, {"method": "r²SCAN", "program": "ABINIT 10.8.3", "notes": ["In our tests r²SCAN made most magnetic metals' net moments too large, a few by over half. A weak moment can be several times too large, and even a large one may not be real."], "values": {"magnetic order": "ferromagnetic", "net spin moment": 5.0, "spin moment of V": 1.28}, "volume_above_measured_percent": 2.2}, {"method": "r²SCAN+D3", "program": "our DFT code", "values": {"magnetic order": "ferromagnetic", "net spin moment": 5.0, "spin moment of V": 1.27}, "volume_above_measured_percent": -0.3, "vCPU_hours": 1.2, "longest_run": "Our DFT code, r²SCAN+D3 single point (13 atoms, 5×5×5 k-mesh, spin-polarised, light settings): 52 s on 4 vCPUs (AMD EPYC)"}, {"method": "r²SCAN+D4", "program": "our DFT code", "notes": ["In our tests, without D4, r²SCAN made most magnetic metals' net moments too large, a few by over half. A weak moment can be several times too large, and even a large one may not be real."], "values": {"magnetic order": "ferromagnetic", "net spin moment": 5.0, "spin moment of V": 1.27}, "volume_above_measured_percent": 0.6, "vCPU_hours": 2.4, "longest_run": "Our DFT code, r²SCAN+D4 relaxation (26 atoms, 72 k-points, spin-polarised, 10 steps): 1.8 min on 16 vCPUs (AMD EPYC)"}, {"method": "r²SCAN+rVV10", "program": "our DFT code", "notes": ["In our tests, without rVV10, r²SCAN made most magnetic metals' net moments too large, a few by over half. A weak moment can be several times too large, and even a large one may not be real."], "values": {"magnetic order": "ferromagnetic", "net spin moment": 5.0, "spin moment of V": 1.27}, "volume_above_measured_percent": 0.4, "vCPU_hours": 1.4, "longest_run": "Our DFT code, r²SCAN+rVV10 single point (26 atoms, 216 k-points, spin-polarised): 43 s on 16 vCPUs (AMD EPYC)"}, {"method": "SCAN", "program": "VASP 6.6.1", "values": {"magnetic order": "ferromagnetic", "net spin moment": 5.0, "spin moment of V": 1.28}, "volume_above_measured_percent": 1.2}], "functionals with a Hubbard U": [{"method": "PBE+U", "program": "our DFT code", "values": {"magnetic order": "ferromagnetic", "net spin moment": 7.0, "spin moment of V": 1.89}, "volume_above_measured_percent": 10.3, "vCPU_hours": 2.9, "longest_run": "Our DFT code, PBE+U search for the lowest filling of the orbitals (13 atoms, 2×2×2 k-mesh, spin-polarised, light settings): 3.4 min on 4 vCPUs (AMD EPYC)"}], "hybrid functionals": [{"method": "B3LYP", "program": "our DFT code", "values": {"magnetic order": "ferromagnetic", "net spin moment": 7.0, "spin moment of V": 1.82}, "volume_above_measured_percent": 14.5, "vCPU_hours": 300, "longest_run": "Our DFT code, B3LYP relaxation (26 atoms, 16 k-points, spin-polarised, 20 steps): 6.9 h on 32 vCPUs (AMD EPYC)", "notes_on_the_results": {"notes": ["Its relaxed structure has space group C2."]}}, {"method": "HSE06", "program": "our DFT code", "values": {"magnetic order": "ferromagnetic", "net spin moment": 7.0, "spin moment of V": 1.78}, "volume_above_measured_percent": 5.7, "vCPU_hours": 357, "longest_run": "Our DFT code, HSE06 relaxation (26 atoms, 16 k-points, spin-polarised, 17 steps): 6.8 h on 32 vCPUs (Intel Xeon)"}, {"method": "HSE06+D3", "program": "our DFT code", "values": {"magnetic order": "ferromagnetic", "net spin moment": 7.0, "spin moment of V": 1.75}, "volume_above_measured_percent": -0.9, "vCPU_hours": 187, "longest_run": "Our DFT code, HSE06+D3 relaxation (26 atoms, 16 k-points, spin-polarised, 11 steps): 3.2 h on 32 vCPUs (AMD EPYC)"}, {"method": "HSEsol", "program": "our DFT code", "values": {"magnetic order": "ferromagnetic", "net spin moment": 7.0, "spin moment of V": 1.75}, "volume_above_measured_percent": 1.5, "vCPU_hours": 202, "longest_run": "Our DFT code, HSEsol relaxation (26 atoms, 16 k-points, spin-polarised, 13 steps): 2.6 h on 32 vCPUs (AMD EPYC)"}, {"method": "PBE0", "program": "our DFT code", "values": {"magnetic order": "ferromagnetic", "net spin moment": 7.0, "spin moment of V": 1.79}, "volume_above_measured_percent": 5.7, "vCPU_hours": 347, "longest_run": "Our DFT code, PBE0 relaxation (26 atoms, 16 k-points, spin-polarised, 14 steps): 7.8 h on 32 vCPUs (Intel Xeon)", "notes_on_the_results": {"notes": ["Its relaxed structure has space group C222_1, to within 0.1 Å."]}}, {"method": "r²SCAN0", "program": "our DFT code", "values": {"magnetic order": "ferromagnetic", "net spin moment": 7.0, "spin moment of V": 1.84}, "volume_above_measured_percent": 8.3, "vCPU_hours": 332, "longest_run": "Our DFT code, r²SCAN0 relaxation (26 atoms, 16 k-points, spin-polarised, 20 steps): 7.9 h on 32 vCPUs (AMD EPYC)", "notes_on_the_results": {"notes": ["Its relaxed structure has space group C2."]}}, {"method": "r²SCANh", "program": "our DFT code", "values": {"magnetic order": "ferromagnetic", "net spin moment": 7.0, "spin moment of V": 1.8}, "volume_above_measured_percent": 5.8, "vCPU_hours": 130, "longest_run": "Our DFT code, r²SCANh relaxation (26 atoms, 16 k-points, spin-polarised, 11 steps): 1.8 h on 32 vCPUs (AMD EPYC)"}]}, "without_a_value": [{"methods": ["r²SCAN-L in VASP"], "why": "It gave no result. The electrons settled in another state when the bands were calculated."}, {"methods": ["linear response for U and V", "linear response for U and V in r²SCAN"], "why": "It ran, and gave no value of this that we count."}], "notes_on_the_results": {"notes_on_several_methods": [{"methods": ["HSE06", "HSE06+D3", "HSEsol", "r²SCANh"], "note": "Its relaxed structure has space group C222_1."}]}}